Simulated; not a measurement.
{"formula": "CuSbS2", "space_group": "Pnma", "property": "the optical frequencies, with the atoms that move in each", "method": {"name": "lattice dynamics at Γ, starting from the crystal as relaxed in PBEsol", "program": "our DFT code", "run_in": "PBEsol", "as_run": ["Our DFT code calculated the vibrations at Γ by perturbation theory in PBEsol, for the relaxed crystal."], "in_general": "The harmonic frequencies at the zone centre of the primitive cell are calculated in the ground state's own method and magnetic order, for a metal or an insulator. They leave out the longitudinal shift, anharmonicity and the rest of the zone, so they can't show that a crystal is stable. Against 15 or more crystals' measurements, r²SCAN's and HSE06's highest frequency was typically 2 or 3% off, more if soft. Our DFT code gives the force constants, or VASP the forces on displaced atoms, from which our own scripts take them. The scripts impose the crystal's symmetry and the acoustic sum rule, and find the modes."}, "notes": ["Our DFT code calculated the vibrations at Γ by perturbation theory in PBEsol, for the relaxed crystal."], "structure": {"cell": {"a": 6.011, "b": 3.763, "c": 14.143}, "sites": [["Cu", "4c", 0.2471, 0.25, 0.1717], ["Sb", "4c", 0.2777, 0.25, 0.9408], ["S", "4c", 0.1221, 0.25, 0.3223], ["S", "4c", 0.375, 0.25, 0.5962]], "relaxed_in": "PBEsol", "starting_structure": "a measured one from the Crystallography Open Database"}, "values": {"lowest_optical_vibration_at_Γ_in_cm⁻¹": 31, "highest_vibration_at_Γ_without_the_longitudinal_shift_in_cm⁻¹": 343}, "notes_on_the_results": {"notes": ["Optical vibrations at Γ in cm⁻¹, each with the element that has the largest share of its kinetic energy: 31 (81% Sb), 38 (85% Sb), 42 (89% Sb), 45 (64% Sb), 53 (48% Cu), 60 (46% Cu), 66 (72% Cu), 66 (79% Cu), 66 (67% Sb), 70 (53% Sb), 72 (78% Cu), 82 (42% Sb), 91 (52% Cu), 105 (62% Sb), 109 (71% Sb), 132 (60% Cu), 133 (66% Cu), 136 (73% Cu), 149 (76% Cu), 152 (41% Cu), 153 (57% Cu), 175 (66% S), 178 (94% S), 180 (78% S), 189 (79% S), 203 (76% S), 208 (88% S), 210 (87% S), 228 (90% S), 251 (79% S), 258 (74% S), 259 (86% S), 263 (78% S), 268 (81% S), 269 (81% S), 280 (83% S), 287 (83% S), 311 (88% S), 311 (88% S), 315 (87% S), 318 (91% S), 321 (91% S), 326 (94% S), 335 (90% S), 343 (88% S). In a polar crystal these are the transverse frequencies.", "Each element's frequency in cm⁻¹, if one of its atoms moved in every primitive cell, all in step, with the other atoms held, as a root mean square over sites and directions: Cu 142, Sb 123 and S 249. That leaves out the forces between an atom and its own copies, the nearest 3.8 Å away, so an atom that moved alone could be far faster. The root mean square of all the frequencies at Γ, with the three acoustic ones as zero, is 199 cm⁻¹."]}, "run_times": {"this_calculation": ["Our DFT code, PBEsol DFPT Γ-point phonons with their ground state, 2 runs (16 atoms): 2.7 min (80 k-points) and 5.3 min (294 k-points) on 16 vCPUs (AMD EPYC)."]}}